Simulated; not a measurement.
{"formula": "Sr2CaTi3O9", "space_group": "Pm", "property": "point defect", "of": {"defect": "O vacancy", "site": ["O", "1b", 0.5698, 0.5, 0.9794]}, "method": {"name": "HSE06 supercell at one k-point, with the atoms held where r²SCAN left them after a search in PBEsol, and corrected for its size", "program": "VASP 6.6.1, with our DFT code for the band gap and the permittivities, and pydefect 0.10.1 for the correction", "known_error": "Seven anion vacancies' levels were 0.5 eV from measured ones on average."}, "notes": ["In such a compound of Ti, HSE06's gap may be too wide as well as too narrow, and the levels' depths err with it.", "The remaining notes are on the crystal's structure and ground state.", "The gap in r²SCAN is typically 20 to 30% too narrow, by our tests."], "caution": "Some of these results are doubtful; see the notes after them.", "values": {"host_band_gap_eV": 3.71, "stable_charges": null, "transition_levels": [{"charges": "+2/+1", "above_valence_band_eV": null, "below_conduction_band_eV": null}, {"charges": "+1/0", "above_valence_band_eV": null, "below_conduction_band_eV": null}]}, "structure": {"cell": {"a": 5.505, "b": 23.207, "c": 5.51, "beta": 90.13}, "sites": [["Sr", "1a", 0, 0, 0], ["Sr", "1a", 0.5006, 0, 0.5041], ["Sr", "2c", 0.0015, 0.334, 1.0004], ["Sr", "2c", 0.0055, 0.1672, 0.0162], ["Sr", "2c", 0.5019, 0.3328, 0.5019], ["Ca", "1b", 0.0068, 0.5, 0.0478], ["Ca", "1b", 0.4974, 0.5, 0.5475], ["Ca", "2c", 0.4984, 0.1668, 0.5335], ["Ti", "2c", 0.5025, 0.0846, 0.0165], ["Ti", "2c", 0.5023, 0.2499, 0.0145], ["Ti", "2c", 0.5066, 0.419, 0.024], ["Ti", "2c", 0.9967, 0.4186, 0.5229], ["Ti", "2c", 0.9981, 0.0841, 0.5131], ["Ti", "2c", 0.9992, 0.2502, 0.513], ["O", "1a", 0.0429, 0, 0.4892], ["O", "1a", 0.4657, 0, 0.0147], ["O", "1b", 0.5698, 0.5, 0.9794], ["O", "1b", 0.9382, 0.5, 0.4888], ["O", "2c", 0.0464, 0.3345, 0.4963], ["O", "2c", 0.2239, 0.4282, 0.7799], ["O", "2c", 0.2438, 0.0896, 0.7629], ["O", "2c", 0.2492, 0.2438, 0.7582], ["O", "2c", 0.2752, 0.2397, 0.2669], ["O", "2c", 0.2796, 0.0949, 0.2713], ["O", "2c", 0.286, 0.4298, 0.2798], ["O", "2c", 0.4621, 0.3343, 0.0109], ["O", "2c", 0.547, 0.1671, 0.9762], ["O", "2c", 0.7279, 0.4092, 0.7234], ["O", "2c", 0.7436, 0.0755, 0.7356], ["O", "2c", 0.7487, 0.2586, 0.7407], ["O", "2c", 0.7706, 0.256, 0.2371], ["O", "2c", 0.7747, 0.0789, 0.2321], ["O", "2c", 0.7823, 0.4113, 0.2224], ["O", "2c", 0.95, 0.1671, 0.5083]], "relaxed_in": "r²SCAN", "starting_structure": "a calculated one from the Alexandria database"}, "ground_state": {"method": "r²SCAN", "program": "our DFT code", "energy_above_hull_meV_per_atom": 11, "magnetic_order": "none"}, "notes_on_the_results": {"notes": ["Charges from +2 to 0 were calculated, in a supercell of 240 atoms whose images lie 11.0 Å apart. There, at one mean-value k-point, away from Γ, VASP relaxed eight defect structures with PBEsol, and then, with r²SCAN, the best at each charge that the defect held. A relaxation stops, often at its first step in the second functional, once it is predicted to gain under 4 meV more in the first or 8 meV in the second, and that gain is counted. One that runs out of steps may have up to 50 meV left. The size correction (after Kumagai and Oba) uses a static permittivity of 73 to over 200 by axis. Of three sites it is on the one that is lowest at a charge of +2, by 0.21 and 0.34 eV in PBEsol. Its other charges were started only there, and on another site its levels may differ. Of the 20 sites that O has, only three were calculated.", "VASP then ran HSE06 on two of the defect's structures and on the perfect cell, with the atoms held. Those are the states that were stable in r²SCAN or might become so, and the hybrid hasn't tested any other charge. The valence-band top is the perfect cell's highest level, moved by r²SCAN's step from its k-point to the true top, and the gap of 3.7 eV is HSE06's by our DFT code.", "As the Fermi level rises through the gap, the defect's charge seems to go from +2 to +1, then 0. (+2/+1) isn't settled: at a charge of +1, the search for a trapped electron found only one that has at most a quarter of its orbital on any one atom, and whose depth this method can't give. (+1/0) isn't settled: at a charge of +1, the search for a trapped electron found only one that has at most a quarter of its orbital on any one atom, and whose depth this method can't give. It isn't known whether the defect can turn negative.", "Counting from the valence-band top, the study from r²SCAN's energies, in the same gap, has (+2/+1) not settled; (+1/0) not settled. Not all of that study's levels are settled.", "At a charge of +2, its 2 nearest Ti (at first 1.93 Å away) move about 0.15 Å outwards.", "In HSE06 some of the charge is in a band at a charge of +1, so that state is left out.", "These further numbers aren't settled. A state at a charge of +1 isn't counted, since some of the charge is in a band. If it is counted, then by HSE06's own states, at +2 and +1, (+2/+1) lies 0.04 eV below the conduction-band bottom. The energy of an electron in a wide orbital depends on the cell. At its one k-point, the perfect crystal's lowest empty level lies 0.01 eV above the conduction-band bottom, and the electron gains up to 0.05 eV by exchange with itself."]}, "run_times": {"this_property": ["Our DFT code, r²SCAN single point (60 atoms, 15 k-points): 19 s on 16 vCPUs (AMD EPYC).", "Our DFT code, HSE06 single point with band energies (60 atoms, 15 k-points, bands at 2 k-points): 8.2 min on 32 vCPUs (AMD EPYC).", "Our DFT code, r²SCAN single point with band energies (60 atoms, 30 k-points, bands at 4 k-points): 30 s on 16 vCPUs (AMD EPYC).", "Our DFT code, r²SCAN DFPT Γ-point phonons, permittivity and Born charges with their ground state (60 atoms, 24 k-points, further k-points of its own for the field's response): 20 min on 16 vCPUs (AMD EPYC).", "Our DFT code, r²SCAN DFPT Γ-point phonons with their ground state (60 atoms, 80 k-points): 53 min on 16 vCPUs (AMD EPYC).", "pydefect, finite-size charge corrections, 11 runs: 3 to 10 s each on 4 vCPUs, summing to 62 s.", "Its runs, timed or not, include those on the perfect crystal, and the semilocal search for the defect's structures."]}}